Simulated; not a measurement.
{"formula": "AgZnMn4Se8", "space_group": "F-43m", "property": "electric field gradients and quadrupole couplings", "method": {"name": "r²SCAN", "program": "dft", "known_error": "In our tests on 74 crystals, none a known magnet or with a U, 83 quadrupole couplings lay typically 10% from the measured ones, but small ones can be far off, and in four salts with nearly degenerate d orbitals Fe's Mössbauer splittings were mostly 1.6 to 3 times too large."}, "notes": ["The gradients are for atoms at rest. Vzz is the tensor's principal value of largest size. A coupling is the size of eQVzz/h, for the isotope's tabulated quadrupole moment Q (Stone, IAEA, INDC(NDS)-0833, 2021). A site's number counts its element's sites in the structure's order.", "The gradients are those of the magnetic state, whose order, uneven filling of the orbitals or slight distortion can give a site a gradient or an asymmetry that the structure's symmetry forbids. Where it makes a site's atoms differ, the largest is given. An NQR line leaves out the hyperfine field of that order, which would split it.", "The remaining notes are on the crystal's structure and ground state.", "Without a U, r²SCAN can turn an insulating sulfide or selenide with moments into a metal, as r²SCAN did GaV₄S₈ in our tests, though most such metals had no gap in HSE06 either.", "r²SCAN can give a metal moments that are too large, or that the real one lacks, and can choose the wrong order."], "caution": "Some of these results are doubtful; see the notes after them.", "values": {"sites": {"Ag": {"Vzz_1e21_V_per_m2": 0.0}, "Zn": {"Vzz_1e21_V_per_m2": 0.0}, "Mn": {"Vzz_1e21_V_per_m2": -0.4, "asymmetry": 0.0, "Vzz_axis": "along ⟨111⟩", "isotope": "55Mn", "quadrupole_coupling_size_MHz": 3.22, "highest_NQR_line_MHz": 0.967}, "Se1": {"Vzz_1e21_V_per_m2": 3.09, "asymmetry": 0.0}, "Se2": {"Vzz_1e21_V_per_m2": 3.1, "asymmetry": 0.0}}}, "structure": {"cell": {"a": 10.707}, "sites": [["Ag", "4a", 0, 0, 0], ["Zn", "4c", 0.25, 0.25, 0.25], ["Mn", "16e", 0.6258, 0.6258, 0.6258], ["Se", "16e", 0.3833, 0.3833, 0.3833], ["Se", "16e", 0.8628, 0.8628, 0.8628]], "relaxed_in": "r²SCAN", "starting_structure": "a calculated one, made by putting other elements into a structure from the Materials Project or the Crystallography Open Database and relaxing it with the learned potential PET-OMat"}, "ground_state": {"method": "r²SCAN", "program": "dft", "energy_above_hull_meV_per_atom": 16, "magnetic_order": "ferromagnetic"}, "notes_on_the_results": {"notes": ["Among the atoms of Mn, Vzz lies along 4 different directions.", "By Löwdin's projections, Mn's d orbitals hold 5.35 electrons, and dxy + dx²−y² − (dxz + dyz)/2 − dz² is 0.00, with z along the axis of Vzz. These counts move charge from anions to cations, so they compare only between sites with like neighbours, and to about 0.03 electron. A positive imbalance makes Vzz more positive, but uneven p orbitals, which aren't counted, often outweigh it.", "At Se1 and Se2, a coarser mesh of k-points may change the gradient by up to a quarter, or by 0.04 × 10²¹ V/m² where it is small.", "The remaining notes are on the crystal's structure and ground state.", "The Mn ions lie on a symmetry axis and, by a rough count from the net moment, may have their d level partly filled, and no run started from a Jahn–Teller distortion that alternates from ion to ion. So r²SCAN could have missed a gap that needs such a distortion, or an order of the orbitals or charges."]}, "run_times": {"this_property": ["r²SCAN single point with electric field gradients, 2 runs (14 atoms, spin-polarised): 29 s (7×7×7 k-mesh) and 51 s (9×9×9 k-mesh) on 16 vCPUs (AMD EPYC).", "r²SCAN single point (14 atoms, 7×7×7 k-mesh, spin-polarised): 43 s on 16 vCPUs (AMD EPYC).", "Together these used 33 vCPU-minutes."]}}